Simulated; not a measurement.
{"formula": "CaSb2", "space_group": "P2_1/m", "property": "Seebeck coefficient against doping and temperature", "of": {"carriers": "electrons"}, "method": {"name": "Boltzmann equation at a constant relaxation time, on r²SCAN's bands with spin–orbit coupling and without rVV10", "program": "The DFT code and BoltzTraP2 26.3.1", "known_error": "In our tests on six undoped semimetals at 300 K, it had the wrong sign in four, and missed the measured coefficients by 9 to 177 μV/K. In later tests with the DFT code on ScAs and WSi₂, whose bands overlap by over 1 eV, it had the right signs, and missed their small coefficients by up to 7 μV/K. Our only test on a doped crystal whose bands overlap by over 0.1 eV in r²SCAN was Cu₃SbSe₄, which is really a semiconductor, and there it missed measured coefficients by up to 340 μV/K."}, "notes": ["BoltzTraP2 interpolated the bands from 593 k-points that symmetry leaves distinct, and misses further points near the edges by about 13 meV.", "Each mass is that of one parabolic band with as many electrons and the same conductivity or Seebeck coefficient. Those are of the electrons alone, and count the undoped crystal's own among them.", "The values without an axis are for grains of all orientations side by side. In so low a symmetry the axes are the conductivity's principal ones, which are found anew at each doping and temperature.", "While one sign of carrier conducts, the coefficient depends on how the relaxation time changes with energy, and not on its length. The second set of values has scattering in proportion to the density of states, which in doped crystals missed measurements by more, nearly always falling short, and sometimes had the wrong sign. Among undoped semimetals it had the measured sign in CoSi, NbP, NbAs, TaAs and ScAs, but on r²SCAN's bands not in Fe₂VAl.", "Doping only moves the Fermi level in the static crystal's bands, which is crude at 10²¹ per cm³. Phonon drag and polarons are left out, and whether the crystal can be so doped or so heated isn't calculated."], "caution": "Some of these results are doubtful; see the notes after them.", "values": {"seebeck_coefficient_microvolt_per_K": null}, "structure": {"cell": {"a": 4.724, "b": 4.187, "c": 9.069, "beta": 106.37}, "sites": [["Ca", "2e", 0.0635, 0.25, 0.2148], ["Sb", "2e", 0.4825, 0.25, 0.8843], ["Sb", "2e", 0.7038, 0.25, 0.4824]], "relaxed_in": "r²SCAN+rVV10", "starting_structure": "a calculated one from the Materials Project"}, "ground_state": {"method": "r²SCAN+rVV10", "program": "dft", "energy_above_hull_meV_per_atom": 0, "magnetic_order": "none"}, "notes_on_the_results": {"notes": ["The interpolation misses further points near the edges by about 13 meV, which is more than our check allows. So the figures are only a guide, and aren't counted as this crystal's values.", "The undoped crystal's own electrons and holes change the coefficient by 10 μV/K or more up to 10²¹ per cm³ at 300 K, up to 10²¹ at 600 K and up to 10²¹ at 900 K, and the second set's often at heavier doping and lower temperature too. Those values hang on the overlap, and on giving electrons and holes the same relaxation time. r²SCAN can close a real gap.", "The bands have an overlap of 0.46 eV, against an overlap of 0.50 eV without spin–orbit coupling. A narrow gap or an overlap can change much with the method, and these results with it.", "Within 0.3 eV of their bottom, the conduction bands have minima at a point near k = (0.05, 0.44, −0.27) (4 valleys), at the zone-boundary point k = (0, 0.5, 0.5) (one valley, 0.04 eV higher), at the zone-boundary point k = (0.5, 0, 0) (one valley, 0.25 eV higher) and at a point near k = (0.42, 0, −0.12) (2 valleys, 0.25 eV higher). Here k is in the reciprocal axes of the conventional cell. Valleys with a barrier of under 15 meV between them count as one.", "If the real crystal has a gap, even HSE06 may leave it too narrow or closed, since the structure was relaxed without one, which can move the bonds that set it.", "The undoped values hang on the overlap, and the coefficient above all on the assumption that electrons and holes have the same relaxation time.", "The highest power factor is sought among the dopings of 10¹⁷ to 10²¹ per cm³ that give the coefficient the carriers' own sign, and leave the Fermi level within 0.5 eV of the overlap. At 300, 600 and 900 K it is still rising at one of those limits. At 300, 600 and 900 K its coefficient is under 100 μV/K in size, so the carriers' own conduction of heat would leave a poor thermoelectric."]}, "run_times": {"this_property": ["r²SCAN single point, 2 runs (6 atoms): 7 s (48 k-points) and 19 s (528 k-points) on 4 vCPUs (AMD EPYC).", "r²SCAN single point with band energies, 2 runs (6 atoms, 270 k-points): 9 s (bands at 371 k-points) and 18 s (bands at 1,230 k-points) on 16 vCPUs (AMD EPYC).", "r²SCAN single point with band energies, 2 runs (6 atoms, 270 k-points): 14 s (bands at 37 k-points) and 21 s (bands at 62 k-points) on 4 vCPUs (AMD EPYC).", "r²SCAN+SOC single point with band energies, 3 runs (6 atoms, 320 k-points): from 22 s (bands at 68 k-points) to 47 s (bands at 297 k-points) on 16 vCPUs (AMD EPYC), summing to 1.8 min.", "BoltzTraP2, band interpolation and Boltzmann transport (6 atoms, 7 bands, 593 irreducible k-points): 8 s on 4 vCPUs (AMD EPYC).", "BoltzTraP2, band interpolation and search for valleys (6 atoms, 7 bands, 593 irreducible k-points): 6 s on 4 vCPUs (AMD EPYC).", "Together these used 41 vCPU-minutes."]}}